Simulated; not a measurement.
{"formula": "Ca2Zn3Ga4Si", "space_group": "P-4m2", "property": "optical response and colour of a metal", "method": {"name": "r²SCAN", "program": "dft", "known_error": "In our tests on 21 metals, its reflectance near 633 nm missed the measured one by 4 percentage points in the median, but by 19 to 28 in copper, TiN and AuAl₂, and in an earlier test by 38 in VN."}, "notes": ["The spectrum is that of independent particles, without local fields or spin–orbit coupling. The free electrons' damping isn't calculated, but taken as 0.1 eV. The transitions between bands are smeared by 0.1 eV, and their lifetimes, which would smooth peaks and dips, are left out.", "A reflectance is a flat surface's at normal incidence, and the colour is that of its mirror reflection in daylight. They and ε are means over polarisations. The film is free-standing and has that mean ε, and the sunlight is AM1.5G. The sphere is far smaller than the wavelength, and a value for a range is a mean over photon energy.", "The lowest plasmon is taken as the first energy at which ε₁ rises through zero with an ε₂ under 2, or under 5 if that zero is sharp. The strongest peak of energy loss can lie far higher. Over 8 eV ε₁ often grazes zero, so the plasmon can be many eV wide, and another zero could have counted. Its energy hasn't been tested against measurement."], "values": {"unscreened_plasma_energy_of_free_electrons_eV": 5.03, "least_unscreened_plasma_energy_over_polarisations_eV": 1.6, "polarisation_of_plasmon_and_onset": "across c", "lowest_plasmon_eV": 13.46, "interband_onset_eV": null, "reflectance_percent": {"450 nm": 59, "550 nm": 59, "633 nm": 56, "650 nm": 57}, "permittivity_at_633_nm": {"ε1": 2.8, "ε2": 25}, "interband_ε2": {"0.5 eV": 28, "0.75 eV": 28, "1 eV": 24, "1.25 eV": 16, "1.5 eV": 20, "2 eV": 24, "3 eV": 22, "5 eV": 6.1}, "colour_CIELAB": {"L*": 81, "a*": -2, "b*": -2, "C*": 2}, "sunlight_absorbed_by_an_opaque_piece_percent": 39, "daylight_through_a_10_nm_film_percent": 16, "width_of_hyperbolic_range_eV": 0.32, "absorption_of_a_small_sphere_in_water_um2_per_um3": {"400 to 700 nm": 10, "700 to 1350 nm": 5.3}, "mean_interband_ε2_from_800_to_2500_nm": 23}, "structure": {"cell": {"a": 4.119, "c": 10.972}, "sites": [["Ca", "2g", 0, 0.5, 0.2524], ["Zn", "1a", 0, 0, 0], ["Zn", "2g", 0, 0.5, 0.6384], ["Ga", "1c", 0.5, 0.5, 0.5], ["Ga", "1d", 0, 0, 0.5], ["Ga", "2g", 0, 0.5, 0.8612], ["Si", "1b", 0.5, 0.5, 0]], "relaxed_in": "r²SCAN", "starting_structure": "a calculated one from the Alexandria database"}, "ground_state": {"method": "r²SCAN", "program": "dft", "energy_above_hull_meV_per_atom": 53, "magnetic_order": "none"}, "notes_on_the_results": {"notes": ["The free electrons' plasma energy is 5.03 eV (6.1 across c and 1.6 along c). The plasmon is given for light polarised across c, where the crystal conducts best. That polarisation's ε₁ first rises through zero at 1.43 eV, but with an ε₂ of 14 that is too damped to count as a plasmon. The lowest zero that is sharp, or has little loss, is the plasmon at 13.46 eV.", "Up to 8 eV, the mean ε₂ of the transitions between bands has a local peak of 29 at 1.8 eV. For light polarised across c, the ε₂ of the transitions between bands is already over 1 at 0.3 eV, the lowest energy that is looked at, so no onset is given. A clear window, in which it stays under 1 just above the plasmon, is looked for only where the plasmon lies under 5 eV.", "At 633 nm, depending on the polarisation, it reflects 55% across c and 58% along c, a contrast of 3 points.", "Between 0.5 and 5 eV, a small sphere of it in water absorbs with its most prominent peak at 1.37 eV, where its cross-section for each volume is 8.3 μm² per μm³ and ε is −3.6 + 13i for the polarisation that absorbs most. By 5 eV that cross-section has risen further, to 70. The sphere's plasmon needs ε₁ near −3.5 and a small ε₂.", "From 0.45 eV to 0.77 eV the crystal is hyperbolic: ε₁ is negative for one polarisation and positive for another, and in both larger in size than ε₂. The loss matters least at 0.64 eV, where ε is −77 + 40i across c and 34 + 26i along c. Its lower end is set by the positive ε₁, and just beyond it ε is 26 + 26i along c. Its upper end is set by the positive ε₁, and just beyond it ε is 33 + 34i along c."]}, "run_times": {"this_property": ["r²SCAN single point with independent-particle optics (10 atoms, 324 k-points, 162-point k-mesh for the optics, 122 bands, k·p interpolation between the k-points): 2.8 min on 4 vCPUs (Intel Xeon)."]}}